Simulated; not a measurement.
{"series": "cyclo[CCCH2CH2CCCH2CH]* → CCH2CH2CCCH2CHC*, on the clean faces of conductors", "what_changes": "the face", "about": "These values are gathered from the members' own records, and the series may have further members that aren't given here. A pair of members is compared in the methods that have both. The methods disagree on it if two put it in opposite orders, each by more than any stated margin, and it's otherwise too close to tell if one is within that margin. Signs are counted likewise. A percentage is null where the mean size is within the margin. Agreement between methods doesn't show that they're right.", "quantities": [{"quantity": "the reaction's energy, in eV", "methods_and_checks": ["Plane-wave PAW DFT. rev-vdW-DF2 made the structures and vibrations, from starts that learned potentials proposed, and r²SCAN+rVV10, optB88-vdW and RPBE are single points on those structures. optB88-vdW is close kin to rev-vdW-DF2, so their agreement shows little, and RPBE has no dispersion, so it binds large fragments too weakly. A star marks what is adsorbed. Each fragment is alone in its cell on a clean face, where a film that grows is crowded and rough. Energies are electronic, with no zero-point energy unless they say so. Against 9 binding energies of H, O and small molecules on Ru, Rh and Ir, derived from measurements, the mean absolute error was 0.33 eV (29% of the mean size) in rev-vdW-DF2, 0.49 (43%) in r²SCAN+rVV10, 0.33 (29%) in optB88-vdW and 0.29 (25%) in RPBE. In rev-vdW-DF2, all of them were too strong. RPBE's error is mostly that of NH₃ and two alkanes, which it binds too weakly or not at all. In rev-vdW-DF2, 7 differences between them of over 0.2 eV (0.61 on average) were 25% off, and 100% had the right sign. So rev-vdW-DF2 missed our pass mark (0.2 eV and 25%, with differences under 50% off and 85% right in sign). Trends between faces are barely tested. No measured case had a halogen, a precursor or a large ligand, or was on Mo or a compound."], "members": [{"member": "Ir(111)", "rev-vdW-DF2": -0.8, "r²SCAN+rVV10": -0.93, "optB88-vdW": -0.78, "RPBE": -0.93}, {"member": "Ru(0001)", "rev-vdW-DF2": -0.95, "r²SCAN+rVV10": -1.05, "optB88-vdW": -0.97, "RPBE": -1.09}], "agreement": {"margin": 0.05, "all methods but RPBE": {"on_each_member's_sign": {"agree": 2, "disagree": 0}, "on_each_pair's_order": {"agree": 1, "disagree": 0}}, "all methods": {"on_each_member's_sign": {"agree": 2, "disagree": 0}, "on_each_pair's_order": {"agree": 1, "disagree": 0}}, "r²SCAN+rVV10 against rev-vdW-DF2": {"on_each_member's_sign": {"agree": 2, "disagree": 0}, "on_each_pair's_order": {"agree": 1, "disagree": 0}, "mean_difference": -0.115, "mean_absolute_difference_as_percent_of_the_mean_size": 13.1, "mean_absolute_difference_in_changes_between_members_as_percent_of_their_mean_size": 20.0}, "optB88-vdW against rev-vdW-DF2": {"on_each_member's_sign": {"agree": 2, "disagree": 0}, "on_each_pair's_order": {"agree": 1, "disagree": 0}, "mean_difference": 0.0, "mean_absolute_difference_as_percent_of_the_mean_size": 2.3, "mean_absolute_difference_in_changes_between_members_as_percent_of_their_mean_size": 26.7}, "RPBE against rev-vdW-DF2": {"on_each_member's_sign": {"agree": 2, "disagree": 0}, "on_each_pair's_order": {"agree": 1, "disagree": 0}, "mean_difference": -0.135, "mean_absolute_difference_as_percent_of_the_mean_size": 15.4, "mean_absolute_difference_in_changes_between_members_as_percent_of_their_mean_size": 6.7}}}, {"quantity": "the barrier, as the rise from the reactants to the highest of them, the top and the products, in eV", "methods_and_checks": ["Plane-wave PAW DFT. rev-vdW-DF2 made the structures and vibrations, from starts that learned potentials proposed, and r²SCAN+rVV10, optB88-vdW and RPBE are single points on those structures. optB88-vdW is close kin to rev-vdW-DF2, so their agreement shows little, and RPBE has no dispersion, so it binds large fragments too weakly. A star marks what is adsorbed. Each fragment is alone in its cell on a clean face, where a film that grows is crowded and rough. Energies are electronic, with no zero-point energy unless they say so. Against 15 barriers of small molecules on Ru, Rh, Ir and NiAl, derived from measurements (three are those of functionals that match molecular beams, one of them RPBE), the mean absolute error was 0.41 eV (46% of the mean size) in rev-vdW-DF2, 0.50 (55%) in r²SCAN+rVV10, 0.35 (39%) in optB88-vdW and 0.16 (18%) in RPBE. On average rev-vdW-DF2 put the 7 from the gas 0.56 eV (77%) too low, the 5 splittings on the surface 0.29 eV (31%) too low and the 3 recombinations 0.28 eV (22%) too high. In rev-vdW-DF2, 29 differences between them of over 0.2 eV (0.87 on average) were 58% off, and 86% had the right sign. So rev-vdW-DF2 missed our pass mark (0.2 eV and 25%, with differences under 50% off and 85% right in sign). RPBE met it. Trends between faces are barely tested. No measured case had a halogen, a precursor or a large ligand, or was on Mo or a silicide."], "members": [{"member": "Ir(111)", "rev-vdW-DF2": 1.03, "r²SCAN+rVV10": 1.01, "optB88-vdW": 1.07, "RPBE": 1.03}, {"member": "Ru(0001)", "rev-vdW-DF2": 0.44, "r²SCAN+rVV10": 0.43, "optB88-vdW": 0.46, "RPBE": 0.41}], "agreement": {"margin": 0.05, "all methods but RPBE": {"on_each_member's_sign": {"agree": 2, "disagree": 0}, "on_each_pair's_order": {"agree": 1, "disagree": 0}}, "all methods": {"on_each_member's_sign": {"agree": 2, "disagree": 0}, "on_each_pair's_order": {"agree": 1, "disagree": 0}}, "r²SCAN+rVV10 against rev-vdW-DF2": {"on_each_member's_sign": {"agree": 2, "disagree": 0}, "on_each_pair's_order": {"agree": 1, "disagree": 0}, "mean_difference": -0.015, "mean_absolute_difference_as_percent_of_the_mean_size": 2.0, "mean_absolute_difference_in_changes_between_members_as_percent_of_their_mean_size": 1.7}, "optB88-vdW against rev-vdW-DF2": {"on_each_member's_sign": {"agree": 2, "disagree": 0}, "on_each_pair's_order": {"agree": 1, "disagree": 0}, "mean_difference": 0.03, "mean_absolute_difference_as_percent_of_the_mean_size": 4.1, "mean_absolute_difference_in_changes_between_members_as_percent_of_their_mean_size": 3.4}, "RPBE against rev-vdW-DF2": {"on_each_member's_sign": {"agree": 2, "disagree": 0}, "on_each_pair's_order": {"agree": 1, "disagree": 0}, "mean_difference": -0.015, "mean_absolute_difference_as_percent_of_the_mean_size": 2.0, "mean_absolute_difference_in_changes_between_members_as_percent_of_their_mean_size": 5.1}}}]}